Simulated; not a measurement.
{"formula": "Ca2NF", "space_group": "Fd-3m", "property": "point defect", "of": {"defect": "C on N's site"}, "method": {"name": "DD-RSH-CAM supercell at one k-point, with the atoms held where r²SCAN left them after a search in PBEsol, and corrected for its size", "program": "VASP 6.6.1, with our DFT code for the band gap and the permittivities, and pydefect 0.10.1 for the correction", "known_error": "Four deep acceptors' levels were 0.4 to 1.2 eV deeper than measured."}, "notes": ["VASP then ran DD-RSH-CAM on four of the defect's structures and on the perfect cell, with the atoms held. Those are the states that were stable in r²SCAN or might become so, and the hybrid hasn't tested any other charge. The valence-band top is the perfect cell's highest level, moved by r²SCAN's step from its k-point to the true top, and the gap of 3.9 eV is DD-RSH-CAM's by our DFT code. DD-RSH-CAM's share of exact exchange falls from 100% at short range to 25% at long range, which is the inverse of the crystal's electronic permittivity, and is half way between at 0.4 Å.", "Each charge's spin was chosen at a k-point that splits degenerate levels, and in PBEsol unless another came close there, so a higher one may be the true one. Only the nearest neighbours are listed, so longer bonds may be left out.", "In our tests on seven alkali halides, DD-RSH-CAM's gap was within 0.45 eV of the measured one in five, and 0.8 and 1.3 eV too wide in the two fluorides. So this gap may be too wide, and levels may lie nearer one edge or both than is given.", "The remaining notes are on the crystal's structure and ground state.", "The gap in r²SCAN is typically 20 to 30% too narrow, by our tests."], "caution": "Some of these results are doubtful; see the notes after them.", "structure": {"origin_choice": 2, "cell": {"a": 9.93}, "sites": [["Ca", "32e", 0.2396, 0.2396, 0.2396], ["N", "16c", 0, 0, 0], ["F", "16d", 0.5, 0.5, 0.5]], "relaxed_in": "r²SCAN", "starting_structure": "a calculated one from the Open Quantum Materials Database"}, "values": {"host_band_gap_eV": 3.86, "stable_charges": null, "transition_levels": [{"charges": "+2/+1", "above_valence_band_eV": null, "below_conduction_band_eV": null}, {"charges": "+1/0", "above_valence_band_eV": 1.75, "below_conduction_band_eV": 2.1}, {"charges": "0/-1", "above_valence_band_eV": 2.79, "below_conduction_band_eV": 1.06}]}, "ground_state": {"method": "r²SCAN", "program": "our DFT code", "energy_above_hull_meV_per_atom": 0, "magnetic_order": "none"}, "notes_on_the_results": {"notes": ["Charges from +3 to −1 were calculated, in a supercell of 64 atoms whose images lie 9.9 Å apart. There, at one mean-value k-point, away from Γ, VASP relaxed 17 defect structures with PBEsol, and then, with r²SCAN, the best at each charge that the defect held. A relaxation stops, often at its first step in the second functional, once it is predicted to gain under 4 meV more in the first or 8 meV in the second, and that gain is counted. One that runs out of steps may have up to 50 meV left. The size correction (after Kumagai and Oba) uses a static permittivity of 17.0.", "The study in r²SCAN has these doubts. At a charge of +2, but for the move of the valence-band top to HSE06's, holes are bound hardly more deeply than in the perfect crystal, if at all, and may lie on the host. So that charge isn't counted. Whether a charge more positive than +1 is stable isn't known, since that turns on an energy that this method can't give. The hybrid ran only on its structures, so a level beside a charge of +2 isn't settled here either.", "As the Fermi level rises through the gap, the defect's charge seems to go from +2 to +1, then 0, then −1. (+2/+1) isn't settled, and came out 0.65 eV above the valence-band top and 3.21 eV below the conduction-band bottom. (+1/0) lies 1.75 eV above the valence-band top and 2.10 eV below the conduction-band bottom. (0/−1) lies 2.79 eV above the valence-band top and 1.06 eV below the conduction-band bottom.", "Counting from the valence-band top, the study from r²SCAN's energies, in HSE06's gap of 3.0 eV, has (+2/+1) at 0.37 eV; (+1/0) at 1.07 eV; (0/−1) at 2.10 eV. That puts (+2/+1) 2.62 eV, (+1/0) 1.93 eV and (0/−1) 0.90 eV below HSE06's conduction-band bottom. Not all of that study's levels are settled.", "At a charge of −1, it has 6 Ca at 2.41 Å, where N had 6 Ca at 2.38 Å. At a charge of 0, with one unpaired electron and 69% of the atoms' spin on one C, it has 6 Ca at 2.44 to 2.47 Å, where N had 6 Ca at 2.38 Å. At a charge of +1, with two unpaired electrons and 70% of the atoms' spin on one C, it has 6 Ca at 2.52 Å, where N had 6 Ca at 2.38 Å. At a charge of +2, with three unpaired electrons and 61% of the atoms' spin on one C, it has 6 Ca at 2.56 Å, where N had 6 Ca at 2.38 Å.", "Another form of this crystal is 4 meV per atom lower, so this one may be unstable to a distortion that this supercell can't hold."]}, "run_times": {"this_property": ["Our DFT code, r²SCAN DFPT permittivity and Born charges with their ground state (16 atoms, 4×4×4 k-mesh, further k-points of its own for the field's response): 15 s on 16 vCPUs (AMD EPYC).", "Our DFT code, RPA@r²SCAN dielectric matrix at one q-point with its ground state (16 atoms, 4 k-points, 1,021 empty bands, 150 eV screening cutoff): 18 s on 16 vCPUs (AMD EPYC).", "Our DFT code, DD-RSH-CAM single point (16 atoms, 4×4×4 k-mesh): 36 s on 16 vCPUs (AMD EPYC).", "Our DFT code, r²SCAN single point (16 atoms, 4×4×4 k-mesh): 9 s on 4 vCPUs (AMD EPYC).", "Our DFT code, HSE06 single point (16 atoms, 4×4×4 k-mesh): 20 s on 16 vCPUs (AMD EPYC).", "Our DFT code, r²SCAN single point with band energies (16 atoms, 4×4×4 k-mesh, bands at 4 k-points): 9 s on 4 vCPUs (AMD EPYC).", "Our DFT code, r²SCAN DFPT Γ-point phonons, permittivity and Born charges with their ground state (16 atoms, 4×4×4 k-mesh, further k-points of its own for the field's response): 19 s on 16 vCPUs (AMD EPYC).", "pydefect, finite-size charge corrections, 22 runs: 2 to 4 s each on 4 vCPUs, summing to 48 s.", "Its runs, timed or not, include those on the perfect crystal, and the semilocal search for the defect's structures."]}}